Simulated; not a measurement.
{"formula": "Mn6OF11", "space_group": "Amm2", "property": "relaxed structure and formation energy", "method": {"name": "r²SCAN+U (U = 1.7 eV on Mn)", "program": "dft", "known_error": "On oxides and halides with a U in our tests, it missed measured formation enthalpies by 0.03 eV per atom and volumes by 1% on average. Its competing phases and elements may have used any of our builds. Put on one zero, their energies agreed within 0.13 meV per atom in nine of ten, but about one magnetic run in fifty ended in another state."}, "notes": ["A learned potential took the relaxation's first steps, and DFT finished it. No distortion of lower symmetry was looked for, except any that an order of spins or orbitals brings, so the crystal may be unstable against one.", "The hull is built from a list of measured and predicted phases of these elements, in the same method. Most of those were relaxed by a learned potential and then loosely by DFT, which in a few left the potential's cell as it was.", "The energies of the metals with a U, and of O₂, F₂ and Cl₂, each have a shift that is fitted to measured formation enthalpies.", "In our tests on fluorides of Cr and Co, the method favoured the metal's higher valence by about 0.2 eV per metal atom, which bears on the energy above the hull.", "The states at the Fermi level are averaged over about 0.1 eV.", "A label such as Mn1 counts that element's sites, in the structure's order.", "The formation energy is relative to Mn's fitted energy, O₂'s fitted energy and F₂'s fitted energy.", "r²SCAN+U can choose the wrong magnetic order, or give one to a crystal that really has none."], "caution": "Some of these results are doubtful; see the notes after them.", "structure": {"cell": {"a": 3.252, "b": 20.811, "c": 6.782}, "sites": [["Mn", "2a", 0, 0, 0], ["Mn", "2b", 0.5, 0, 0.4624], ["Mn", "4d", 0, 0.1653, 0.4964], ["Mn", "4e", 0.5, 0.1669, 0.9953], ["O", "2a", 0, 0, 0.2901], ["F", "2a", 0, 0, 0.6836], ["F", "4d", 0, 0.1649, 0.1914], ["F", "4d", 0, 0.1679, 0.8009], ["F", "4e", 0.5, 0.0642, 0.9838], ["F", "4e", 0.5, 0.1004, 0.5037], ["F", "4e", 0.5, 0.232, 0.4954]], "relaxed_in": "r²SCAN+U (U = 1.7 eV on Mn)", "before_relaxation": {"source": "a calculated one from the Alexandria database", "space_group": "Amm2", "cell": {"a": 3.291, "b": 21.159, "c": 6.908}, "sites": [["Mn", "2a", 0, 0, 0], ["Mn", "2b", 0.5, 0, 0.464], ["Mn", "4d", 0, 0.1656, 0.4911], ["Mn", "4e", 0.5, 0.1668, 0.9902], ["O", "2a", 0, 0, 0.2916], ["F", "2a", 0, 0, 0.6789], ["F", "4d", 0, 0.1655, 0.1858], ["F", "4d", 0, 0.1675, 0.796], ["F", "4e", 0.5, 0.0643, 0.9829], ["F", "4e", 0.5, 0.1011, 0.4979], ["F", "4e", 0.5, 0.2318, 0.4901]]}}, "values": {"formation_energy_eV_per_atom": -2.827, "energy_above_hull_meV_per_atom": 33, "band_gap_eV": 0.0, "states_at_fermi_level_per_eV_per_atom": 0.13, "unenhanced_sommerfeld_coefficient_mJ_per_K2_per_mol_of_atoms": 0.32, "density_g_per_cm3": 4.01, "volume_Å3_per_atom": 12.75, "magnetic_order": "ferrimagnetic", "kind_of_order_is_decided_in_this_method": false, "net_moment_μB_per_formula_unit": 9.0, "dimensions_of_bonding": 3, "is_polar": true, "nearest_neighbours_Å": {"Mn–O": 1.97, "Mn–F": 2.07}, "neighbours": {"Mn1": "1 O at 1.97 Å and 5 F (4 at 2.11 and 1 at 2.15 Å) [MnOF₅ octahedron, angles 79 to 101°]", "Mn2": "2 O at 2.00 Å and 4 F (2 at 2.11 and 2 at 2.21 Å) [MnO₂F₄ octahedron, angles 78 to 109°]", "Mn3 and Mn4": "6 F at 2.07 to 2.14 Å [MnF₆ octahedron, angles 78 to 102°]", "O": "3 Mn (1 at 1.97 and 2 at 2.00 Å)", "F1": "3 Mn (1 at 2.15 and 2 at 2.21 Å)", "F2 and F3": "3 Mn at 2.07 to 2.10 Å", "F4, F5 and F6": "3 Mn at 2.10 to 2.14 Å"}, "shortest_distances_of_other_pairs_Å": {"Mn–Mn": 3.25}, "lowest_mixture_of_other_formulas": [{"formula": "MnF2", "space_group": "P4_2/mnm", "share_of_atoms": 0.917, "formation_energy_eV_per_atom": -2.953, "structure_is_from": "the Materials Project"}, {"formula": "MnO2", "space_group": "P4_2/mnm", "share_of_atoms": 0.083, "formation_energy_eV_per_atom": -1.836, "structure_is_from": "the Materials Project"}], "energy_above_that_mixture_meV_per_atom": 33}, "notes_on_the_results": {"notes": ["Through its 1 O and 5 F, Mn1 shares edges with 2 Mn, and corners with 8 Mn (Mn–O/F–Mn 126 to 133°). Through its 2 O and 4 F, Mn2 shares edges with 2 Mn, and corners with 8 Mn (Mn–O/F–Mn 126 to 133°). Through their 6 F, Mn3 and Mn4 each share edges with 2 Mn, and corners with 8 Mn (Mn–F–Mn 129 to 130°).", "Another structure of this formula, one from the Materials Project in space group P-1, lies 22 meV per atom below the crystal. That structure has a formation energy of −2.849 eV per atom and 12.6 Å³ per atom, and is listed with 36 atoms in its primitive cell. On its own mesh of k-points, that structure's gap is 2.0 eV in r²SCAN+U (a full calculation may find another magnetic order, and a gap that differs by about 1 eV).", "Occupations of the d shells' natural orbitals, out of 1 for each spin, with U = 1.7 eV on Mn: Mn1, majority 1.00 × 2, 0.99 × 2, 0.80 and minority 0.11, 0.08, 0.04 × 2, 0.02; Mn2, majority 1.00 × 2, 0.99, 0.96, 0.77 and minority 0.12, 0.09, 0.05, 0.04, 0.03; Mn3, majority 1.00 × 3, 0.99 × 2 and minority 0.08, 0.07, 0.03, 0.02 × 2; Mn4, majority 1.00 × 3, 0.99 × 2 and minority 0.07 × 2, 0.03, 0.02 × 2.", "The electrons with a U may settle in several states, and this is the lowest that a search found in this cell.", "Its Fermi level lies about 0.7 eV below a gap of about 2.3 eV, with 1 hole between them for every 18 atoms.", "The crystal comes out as a metal with its U, which suits insulators: a U favours moments, and an order of charges or orbitals that would open a gap can be missed."]}, "run_times": {"relaxation_and_ground_state": ["The learned potential PET-OMat, first guess at the structure, which DFT may not use (18 atoms): 7 s on 4 vCPUs (Intel Xeon).", "r²SCAN+U single point, 12 runs (18 atoms, spin-polarised): from 19 s (24 k-points, light settings) to 61 s (72 k-points, light settings) on 4 vCPUs (Intel Xeon), summing to 9.7 min.", "r²SCAN+U single point, 34 runs (spin-polarised): from 9 s (18 atoms, 72 k-points, light settings) to 3.5 min (36 atoms, 240 k-points) on 16 vCPUs, summing to 20 min.", "r²SCAN+U search for the lowest filling of the orbitals, 2 runs (18 atoms, 15 k-points, spin-polarised, light settings): 44 s to 2.5 min each on 4 vCPUs (Intel Xeon).", "r²SCAN+U relaxation, 5 runs (spin-polarised): from 61 s (18 atoms, 168 k-points, 6 steps) to 2.5 min (36 atoms, 36 k-points, 10 steps) on 16 vCPUs (Intel Xeon), summing to 9.1 min.", "r²SCAN+U single point with band energies, 3 runs (18 atoms, 480 k-points, spin-polarised): from 25 s (bands at 11 k-points) to 93 s (bands at 183 k-points) on 16 vCPUs, summing to 3.0 min.", "Together these used 9.3 vCPU-hours."]}}